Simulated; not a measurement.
{"property": "how strain changes a hop's barrier", "host": "fcc Ag", "formula": "Ag", "defect": "Zr on a site of Ag paired with a vacancy of Ag", "symbol": "Zr_Ag–v_Ag", "method": "Plane-wave PAW DFT, in a supercell of 108 sites with 4×4×4 k-points, Methfessel–Paxton smearing of 0.2 eV and the defect's own symmetry, at 0 K and without vibrations, dispersion or spin–orbit coupling. The starts are the lowest form and the highest saddle of the lowest path for long-range travel that a search with elastic bands had found in r²SCAN, without strain and with an older build. That path keeps the vacancy within 4.2 Å of the guest. PBEsol relaxed the atoms to 0.005 eV/Å without strain, and to 0.01 at each strain of the series. The saddle, to twice those forces, came from a minimum-mode search on 2×2×2 k-points that tested its curvature and order once but not its ends, and was mostly followed by relaxations across that mode and our own Newton steps along it. r²SCAN and RPBE each moved the atoms again, without strain. Each method has its own lattice and elastic constants, and its cutoff's middle is 390 eV in PBEsol, 450 eV in r²SCAN and 390 eV in RPBE. Each relaxed cell was searched for lower electronic states of that symmetry. A strained one starts from the unstrained structure and magnetic order, so another form may come lower under strain. Dipoles come from the stress less the perfect supercell's, averaged over the defect's own symmetry.", "known_error": "This kind missed its check against measurements. The main methods missed five measured migration volumes, all small and four of them in metals, by 93% of their mean size on average, and one in its sign. PBEsol came within 15% on average of ten activation volumes of diffusion in Cu, Ag, Au and Al, but those are mostly the vacancy's formation. Five interstitials' anisotropies at rest in bcc metals came within 4% on average, though four were measured only as one range. No compound or saddle's anisotropy was checked. The k-mesh suits the barrier and the migration volume, in which its error mostly cancels, but is coarse for each state's own relaxation volume and dipole. ", "definitions": "Strain and stress are positive in tension. The conventional cell's a lies along x and its b in the plane of x and y, and tensors are listed as xx, yy, zz, yz, xz and xy. The elastic dipole is minus the formation energy's slope in the strain, with the atoms' chemical potentials fixed. The relaxation volume is that energy's slope in the pressure, where 1 Å³ is 6.24 meV/GPa. It's the crystal's change of volume at a fixed number of sites. An atom's listed neighbours are only its nearest, and may leave out bonds that are over about a tenth longer. So these volumes and the series leave out the new site that a vacancy's atom may take elsewhere, which its formation volume and enthalpy would include. The barrier is the saddle's energy over the lowest form's, which needn't lie beside it, and leaves out the defect's formation. The migration dipole is the saddle's less the mean over the lowest form's orientations, and a positive migration volume means that pressure raises the barrier. Under biaxial strain the crystal is a film on the named plane with a free face, and under uniaxial stress a bar along the named direction with free sides, both by linear elasticity. Slopes are for the printed orientation under each equivalent plane or direction. The series takes at each sign the one that lowers the energy most, as if the defect could turn, and does so for the form and the saddle separately, so it gives the easiest copy of this hop, which needn't be enough for long-range travel. The barrier's slopes hold only while a strain splits the lowest form's orientations by less than kT.", "notes": ["In this host even 6×6×6 k-points leave a solute's relaxation volume somewhat uncertain. ", "Another form lay within 0.15 eV of the lowest, and could fall below it under strain."], "host_crystal": {"space_group": "Fm-3m", "a_b_c_Å": {"PBEsol": [4.054, 4.054, 4.054], "r²SCAN": [4.105, 4.105, 4.105], "RPBE": [4.211, 4.211, 4.211]}, "volume_per_atom_Å3": {"PBEsol": 16.65, "r²SCAN": 17.29, "RPBE": 18.67}, "bulk_modulus_GPa": {"PBEsol": 119, "r²SCAN": 103, "RPBE": 74}, "elastic_constants_in_PBEsol_GPa": {"C11": 144, "C12": 106, "C44": 53}}, "lowest_form": {"structure_in_PBEsol": {"point_group_within_0.04_Å": "4mm", "in_words": "One Zr has 12 Ag at 2.89 Å, and lies on a site of Ag, which in the perfect crystal has 12 neighbours at a mean 2.87 Å. A site of Ag, which in the perfect crystal has 12 neighbours at a mean 2.87 Å, is empty, with 12 Ag at 2.82 to 2.83 Å from its middle.", "nearest_atoms_Å": ["Zr 2.03 0.00 0.00", "Ag -0.05 2.01 0.00", "Ag -0.05 0.00 2.01", "Ag -0.05 -2.01 0.00", "Ag -0.05 0.00 -2.01", "Ag -4.03 2.00 0.00", "Ag -4.03 0.00 2.00", "Ag -2.04 2.00 2.00", "Ag -4.03 -2.00 0.00", "Ag -2.04 -2.00 2.00", "Ag -4.03 0.00 -2.00", "Ag -2.04 2.00 -2.00", "Ag -2.04 -2.00 -2.00", "Ag 2.02 2.04 2.04", "Ag 2.02 -2.04 2.04", "Ag 2.02 2.04 -2.04", "Ag 2.02 -2.04 -2.04", "Ag 4.07 2.04 0.00", "Ag 4.07 0.00 2.04", "Ag 4.07 -2.04 0.00"]}, "Bader_charges_and_volumes_in_PBEsol": "Zr +1.51 e and 14.3 Å³", "elastic_dipole_eV": {"PBEsol": [-0.3, -0.5, -0.5, 0.0, 0.0, 0.0], "r²SCAN": [-0.3, -0.3, -0.3, 0.0, 0.0, 0.0], "RPBE": [-0.2, -0.1, -0.1, 0.0, 0.0, 0.0]}, "relaxation_volume_Å3": {"PBEsol": -0.6, "r²SCAN": -0.5, "RPBE": -0.3}}, "saddle": {"structure_in_PBEsol": {"point_group_within_0.04_Å": "mmm", "in_words": "One Zr lies between the sites, with 4 Ag at 2.71 Å. A site of Ag, which in the perfect crystal has 12 neighbours at a mean 2.87 Å, is empty, with 7 Ag at 2.75 to 2.80 Å and 4 Ag at 3.06 to 3.07 Å from its middle. A site of Ag, which in the perfect crystal has 12 neighbours at a mean 2.87 Å, is empty, with 7 Ag at 2.75 to 2.80 Å and 4 Ag at 3.06 Å from its middle.", "nearest_atoms_Å": ["Zr 0.00 0.00 0.00", "Ag -1.06 -1.06 2.25", "Ag 1.06 1.06 2.25", "Ag -1.06 -1.06 -2.25", "Ag 1.06 1.06 -2.25", "Ag -2.93 -0.96 0.00", "Ag 0.96 2.93 0.00", "Ag 2.93 0.96 0.00", "Ag -0.96 -2.93 0.00", "Ag -2.98 2.98 0.00", "Ag 2.98 -2.98 0.00", "Ag -2.97 0.99 2.00", "Ag -0.99 2.97 2.00", "Ag 2.97 -0.99 2.00", "Ag 0.99 -2.97 2.00", "Ag -2.97 0.99 -2.00", "Ag -0.99 2.97 -2.00", "Ag 2.97 -0.99 -2.00", "Ag 0.99 -2.97 -2.00"]}, "Bader_charges_and_volumes_in_PBEsol": "Zr +1.50 e and 17.1 Å³", "elastic_dipole_eV": {"PBEsol": [-2.3, -2.3, 4.4, 0.0, 0.0, 1.9], "r²SCAN": [-1.9, -1.9, 3.9, 0.0, 0.0, 2.0], "RPBE": [-2.0, -2.0, 3.3, 0.0, 0.0, 1.5]}, "relaxation_volume_Å3": {"PBEsol": 0.0, "r²SCAN": 0.0, "RPBE": -0.5}}, "hop": {"largest_moves_between_its_ends": "Zr by (-1.9, 1.9, 0.0) Å", "barrier_eV": {"PBEsol": 0.74, "r²SCAN": 0.65, "RPBE": 0.72}, "migration_dipole_eV": {"PBEsol": [-1.8, -1.8, 4.9, 0.0, 0.0, 1.9], "r²SCAN": [-1.6, -1.6, 4.2, 0.0, 0.0, 2.0], "RPBE": [-1.8, -1.8, 3.4, 0.0, 0.0, 1.5]}, "migration_volume_Å3": {"PBEsol": 0.6, "r²SCAN": 0.5, "RPBE": -0.2}, "slopes_of_the_barrier": {"meV_per_%_of_biaxial_strain": {"(1 1 1), (1 1 -1)": {"PBEsol": 19, "r²SCAN": 22, "RPBE": 19}, "(1 -1 -1), (1 -1 1)": {"PBEsol": -28, "r²SCAN": -29, "RPBE": -18}}, "meV_per_%_of_strain_under_uniaxial_stress": {"[1 0 0], [0 1 0]": {"PBEsol": 31, "r²SCAN": 27, "RPBE": 25}, "[0 0 1]": {"PBEsol": -64, "r²SCAN": -56, "RPBE": -50}}}, "classical_rates_with_an_assumed_prefactor_of_1e13_per_s": {"at_400_°C": {"log10_of_hops_per_s": {"PBEsol": 7.5, "r²SCAN": 8.1, "RPBE": 7.6}, "factor_at_1_GPa_of_pressure": {"PBEsol": 0.94, "r²SCAN": 0.95, "RPBE": 1.0}, "range_of_the_methods_in_decades": 0.6}}}, "agreement_of_the_methods": "Each of the defect's volumes and slopes has 3 methods. Of the 5 that aren't close to zero, they differ on the sign of 1 (the migration volume), and their range is a median 22% of the largest size.", "series_in_PBEsol": {"hydrostatic_pressure": {"volume_change_%": [-1.5, 0.0, 1.5], "pressure_GPa": [1.87, 0.0, -1.7], "lowest_form": {"mean_distance_from_Zr_to_its_12_nearest_Ag_Å": [2.875, 2.889, 2.902], "mean_distance_from_an_empty_site_of_Ag_to_its_neighbours_Å": [2.813, 2.83, 2.846]}, "saddle": {"mean_distance_from_Zr_to_its_4_nearest_Ag_Å": [2.694, 2.708, 2.722], "mean_distance_from_an_empty_site_of_Ag_to_its_neighbours_less_any_that_has_left_its_site_Å": [2.872, 2.887, 2.901]}, "barrier_eV": [0.747, 0.74, 0.735]}, "biaxial_strain_on_(1 1 1)_unless_another_is_named": {"strain_%": [-2.0, -1.0, 0.0, 1.0, 2.0], "stress_GPa": [-4.72, -2.18, 0.0, 1.84, 3.35], "volume_change_per_unit_strain": 1.12, "lowest_form": {"mean_distance_from_Zr_to_its_12_nearest_Ag_Å": [2.867, 2.878, 2.889, 2.899, 2.909], "mean_distance_from_an_empty_site_of_Ag_to_its_neighbours_Å": [2.803, 2.817, 2.83, 2.842, 2.856]}, "saddle": {"plane": ["(1 1 1)", "(1 1 1)", null, "(1 -1 -1)", "(1 -1 -1)"], "mean_distance_from_Zr_to_its_4_nearest_Ag_Å": [2.695, 2.702, 2.708, 2.723, 2.74], "mean_distance_from_an_empty_site_of_Ag_to_its_neighbours_less_any_that_has_left_its_site_Å": [2.867, 2.877, 2.887, 2.901, 2.915]}, "barrier_eV": [0.715, 0.724, 0.74, 0.71, 0.677]}, "uniaxial_stress_along_[1 0 0]_unless_another_is_named": {"strain_%": [-1.0, 0.0, 1.0], "stress_GPa": [-0.51, 0.0, 0.56], "volume_change_per_unit_strain": 0.15, "lowest_form": {"direction": ["[0 1 0]", null, "[1 0 0]"], "mean_distance_from_Zr_to_its_12_nearest_Ag_Å": [2.887, 2.889, 2.89], "mean_distance_from_an_empty_site_of_Ag_to_its_neighbours_Å": [2.828, 2.83, 2.831]}, "saddle": {"direction": ["[1 0 0]", null, "[0 0 1]"], "mean_distance_from_Zr_to_its_4_nearest_Ag_Å": [2.71, 2.708, 2.716], "mean_distance_from_an_empty_site_of_Ag_to_its_neighbours_less_any_that_has_left_its_site_Å": [2.885, 2.887, 2.889]}, "barrier_eV": [0.713, 0.74, 0.68]}}, "run_times": ["PBEsol relaxation and search for lower states of the perfect supercell, in the DFT code (108 atoms): 141 s on 16 vCPUs (AMD EPYC).", "PBEsol relaxation and search for lower states, in the DFT code (107 atoms): 960 s on 16 vCPUs (Intel Xeon).", "PBEsol relaxations and searches for lower states under strain of the perfect supercell, in the DFT code, 6 runs (108 atoms): 252 to 901 s each on 16 vCPUs (AMD EPYC).", "PBEsol relaxations and searches for lower states under strain, in the DFT code, 2 runs (107 atoms): 1,229 to 4,106 s each on 16 vCPUs (Intel Xeon).", "PBEsol relaxations and searches for lower states under strain, in the DFT code, in which at least one calculation stopped for want of memory (107 atoms): 491 s on 16 vCPUs (AMD EPYC).", "PBEsol relaxations and searches for lower states under strain, in the DFT code (107 atoms): 1,704 s on 32 vCPUs (AMD EPYC).", "PBEsol saddle search, in the DFT code (107 atoms): 2,103 s on 16 vCPUs (Intel Xeon).", "PBEsol saddle search and search for lower states, in the DFT code (107 atoms): 685 s on 16 vCPUs (Intel Xeon).", "PBEsol saddle searches and searches for lower states under strain, in the DFT code, 3 runs (107 atoms): 1,079 to 2,402 s each on 16 vCPUs (AMD EPYC 9755, Intel Xeon, Intel Xeon 6975P-C).", "r²SCAN relaxation and search for lower states of the perfect supercell, in the DFT code (108 atoms): 236 s on 16 vCPUs (AMD EPYC).", "r²SCAN relaxation and search for lower states, in the DFT code (107 atoms): 754 s on 16 vCPUs (AMD EPYC).", "r²SCAN saddle search and search for lower states, in the DFT code (107 atoms): 2,095 s on 16 vCPUs (Intel Xeon).", "RPBE relaxation and search for lower states of the perfect supercell, in the DFT code (108 atoms): 69 s on 16 vCPUs (AMD EPYC).", "RPBE relaxation and search for lower states, in the DFT code (107 atoms): 792 s on 16 vCPUs (Intel Xeon).", "RPBE saddle search and search for lower states, in the DFT code (107 atoms): 245 s on 16 vCPUs (AMD EPYC)."]}